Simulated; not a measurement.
{"formula": "Gd2Zr2O7", "space_group": "Fd-3m", "property": "surface energy and band edges", "of": {"face": "(2 1 1)", "termination": "half a plane of GdZr, with 2 O at 0.16 Å beneath it as cut"}, "method": {"name": "r²SCAN on a slab", "program": "dft"}, "notes": ["The cut leaves half of one plane on each side, and a face that ends in a whole plane can have very different values.", "The cut breaks 14.6 Gd–O (2.29 to 2.54 Å) and 8.8 Zr–O (2.09 Å) bonds per nm², for the two new faces together.", "The slab is bare and stoichiometric. A learned potential (PET-OMat, with Tb for Gd) chose its cut and starting positions, from which r²SCAN relaxed it, with its middle held.", "The remaining notes are on the crystal's structure and ground state.", "The gap in r²SCAN is typically 20 to 30% too narrow, by our tests.", "r²SCAN can choose the wrong magnetic order, or give one to a crystal that really has none."], "caution": "Some of these results are doubtful; see the notes after them.", "structure": {"origin_choice": 2, "cell": {"a": 10.572}, "sites": [["Gd", "16c", 0, 0, 0], ["Zr", "16d", 0.5, 0.5, 0.5], ["O", "8a", 0.125, 0.125, 0.125], ["O", "48f", 0.4122, 0.125, 0.125]], "relaxed_in": "r²SCAN", "starting_structure": "a calculated one from the Materials Project", "slab": {"atoms": 176, "thickness_A": 17.3, "surface_cell": {"a": 7.48, "b": 18.31, "gamma": 90.0}}}, "values": {"surface_energy_J_per_m2": null, "ionisation_energy_eV": null, "electron_affinity_eV": null}, "ground_state": {"method": "r²SCAN", "program": "dft", "energy_above_hull_meV_per_atom": 19, "magnetic_order": "antiferromagnetic"}, "notes_on_the_results": {"notes": ["More than 3.5 Å below the face, neighbouring atoms move 1.9 Å against each other as the slab relaxes, so it may no longer be a piece of this crystal. So its figures are unreliable, and none is given as a value.", "The remaining notes are on the crystal's structure and ground state.", "Learned potentials relaxed some other structures of this formula and put them higher, and DFT didn't calculate them, so one may still be lower."], "on_the_method": {"known_error": "None applies, since it gives no value."}}, "run_times": {"this_property": ["The learned potential PET-OMat, first guess at the structure, which DFT may not use (22 atoms): 6 s on 4 vCPUs (Intel Xeon).", "The learned potential PET-OMat, screening and relaxations of candidate slabs, 6 runs: from 16 s (at most 96 atoms) to 4.7 min (at most 200 atoms, 4 faces) on 16 vCPUs, summing to 16 min.", "r²SCAN single point, 16 runs (spin-polarised): from 23 s (22 atoms, 90 k-points) to 29 min (176 atoms, 9 k-points, cell with vacuum) on 16 vCPUs (AMD EPYC), summing to 1.9 h.", "r²SCAN single point, 6 runs (spin-polarised, cell with vacuum): from 15 min (110 atoms, 48 k-points) to 1.7 h (176 atoms, 32 k-points) on 32 vCPUs, summing to 4.7 h.", "r²SCAN single point (22 atoms, 36 k-points, spin-polarised): 27 s on 4 vCPUs (AMD EPYC).", "r²SCAN single point, 2 runs (spin-polarised): 48 s (44 atoms, 24 k-points) and 56 s (22 atoms, 704 k-points) on 16 vCPUs.", "r²SCAN single point, 2 runs (spin-polarised): 5 s (44 atoms, 72 k-points) and 5 s (66 atoms, 6 k-points, cell with vacuum) on one H100 GPU.", "r²SCAN single point, 2 runs (22 atoms, spin-polarised): 26 s (42 k-points) and 88 s (72 k-points) on 4 vCPUs.", "r²SCAN relaxation in a fixed cell, 5 runs (spin-polarised, cell with vacuum): from 3.1 min (110 atoms, 3 k-points, 8 steps) to 12 min (176 atoms, 3 k-points, 15 steps) on 16 vCPUs (AMD EPYC), summing to 39 min.", "r²SCAN relaxation in a fixed cell (132 atoms, 15 k-points, spin-polarised, cell with vacuum, 6 steps): 12 min on 32 vCPUs (AMD EPYC).", "r²SCAN single point with band energies (132 atoms, 40 k-points, bands at 17 k-points, spin-polarised, cell with vacuum): 32 min on 32 vCPUs (Intel Xeon).", "r²SCAN single point with band energies, 2 runs (22 atoms, bands at 1 k-point, spin-polarised): 14 s (16 k-points) and 17 s (3×3×3 k-mesh) on 4 vCPUs (AMD EPYC).", "r²SCAN single point with band energies, 2 runs (6 k-points, spin-polarised, cell with vacuum): 5.7 min (110 atoms, bands at 17 k-points) and 25 min (176 atoms, bands at 11 k-points) on 16 vCPUs.", "HSE06 single point (22 atoms, 16 k-points, spin-polarised): 21 s on 16 vCPUs (AMD EPYC).", "HSE06 single point (88 atoms, 6 k-points, spin-polarised, cell with vacuum): 9.4 min on 32 vCPUs (AMD EPYC).", "r²SCAN relaxation in a fixed cell (66 atoms, 6 k-points, spin-polarised, cell with vacuum, 7 steps): 8 s on one H100 GPU.", "Together these used 233 vCPU-hours and 17 s of an H100.", "These runs were for 8 cuts of its faces together."]}}